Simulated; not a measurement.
{"formula": "Mg3RhAu2Ga3", "space_group": "P-62m", "property": "Mössbauer parameters", "of": {"nucleus": "197Au"}, "method": {"name": "r²SCAN", "program": "dft", "known_error": "Those of linear gold(I) were 11 to 38% too small, and those of square-planar gold(III) up to 1.9 mm/s off, most of all where the measured one is near zero."}, "notes": ["Spin–orbit coupling is left out, which can move the gradients at and beside Au. In our tests it moved some heavy elements' by next to nothing, and Bi's in Bi₂Se₃ by over half.", "The line was fitted to shifts from −1.47 to +2.45 mm/s, so one outside that range may be further off."], "values": {"sites": {"Au": {"isomer_shift_mm_per_s": null, "quadrupole_splitting_mm_per_s": 2.2, "Vzz_1e21_V_per_m2": 20.7, "asymmetry": 0, "Vzz_axis": "along c"}}}, "structure": {"cell": {"a": 7.336, "c": 3.259}, "sites": [["Mg", "3f", 0.3821, 0, 0], ["Rh", "1a", 0, 0, 0], ["Au", "2d", "1/3", "2/3", 0.5], ["Ga", "3g", 0.7307, 0, 0.5]], "relaxed_in": "r²SCAN", "starting_structure": "a calculated one, made by putting other elements into a structure from the Materials Project or the Crystallography Open Database and relaxing it with the learned potential PET-OMat"}, "ground_state": {"method": "r²SCAN", "program": "dft", "energy_above_hull_meV_per_atom": 8, "magnetic_order": "none"}, "notes_on_the_results": {"notes": ["The parameters are for atoms at rest. Velocities are for the γ ray of 77.3 keV. The splitting has the sign of eQVzz, for the ground level's tabulated quadrupole moment Q of +547 mb (Stone, IAEA, INDC(NDS)-0833, 2021).", "At Au the isomer shift comes out as +5.11 mm/s.", "By Löwdin's projections in the DFT code, Au's d orbitals hold 9.72 electrons, and dxy + dx²−y² − (dxz + dyz)/2 − dz² is −0.07, with z along the axis of Vzz. These counts move charge from anions to cations, so they compare only between sites with like neighbours, and to about 0.03 electron. A positive imbalance makes Vzz more positive, but uneven p orbitals, which aren't counted, often outweigh it.", "The isomer shift is against a source in Pt, from the density at the nucleus by a straight line that is fitted to the measured shifts of 12 sites. It misses those by nearly a fifth of their range, so the shift isn't given as a value."]}, "run_times": {"this_property": ["r²SCAN single point with electric field gradients (9 atoms, 3,025 k-points): 1.7 min on 4 vCPUs (Intel Xeon).", "r²SCAN single point with electric field gradients on a coarser k-mesh as a check (9 atoms, 1,620 k-points): 80 s on 4 vCPUs (Intel Xeon).", "r²SCAN single point (9 atoms, 735 k-points): 31 s on 4 vCPUs (AMD EPYC).", "Together these used 14 vCPU-minutes."]}}